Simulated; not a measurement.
{"formula": "V9O17", "space_group": "P-1", "property": "electric field gradients and quadrupole couplings", "method": {"name": "r²SCAN+U (U = 1 eV on V)", "program": "dft", "known_error": "In our tests on 74 crystals, none a known magnet or with a U, 83 quadrupole couplings lay typically 10% from the measured ones, but small ones can be far off, and in four salts with nearly degenerate d orbitals Fe's Mössbauer splittings were mostly 1.6 to 3 times too large."}, "notes": ["The gradients are for atoms at rest. Vzz is the tensor's principal value of largest size. A coupling is the size of eQVzz/h, for the isotope's tabulated quadrupole moment Q (Stone, IAEA, INDC(NDS)-0833, 2021). A site's number counts its element's sites in the structure's order.", "The gradients are those of the magnetic state, whose order, uneven filling of the orbitals or slight distortion can give a site a gradient or an asymmetry that the structure's symmetry forbids. Where it makes a site's atoms differ, the largest is given. An NQR line leaves out the hyperfine field of that order, which would split it.", "The remaining notes are on the crystal's structure and ground state.", "In our tests on oxides, the gap in r²SCAN with a U missed measured ones by 0.5 eV on average, and was about as often too wide as too narrow.", "r²SCAN+U can choose the wrong magnetic order, or give one to a crystal that really has none."], "caution": "Some of these results are doubtful; see the notes after them.", "structure": {"cell": {"a": 5.453, "b": 6.957, "c": 14.618, "alpha": 96.37, "beta": 90.41, "gamma": 108.05}, "sites": [["V", "1a", 0, 0, 0], ["V", "1c", 0, 0.5, 0], ["V", "2i", 0.1612, 0.405, 0.7745], ["V", "2i", 0.1577, 0.9027, 0.7766], ["V", "2i", 0.2653, 0.8971, 0.3338], ["V", "2i", 0.2637, 0.4116, 0.3451], ["V", "2i", 0.3047, 0.8075, 0.5465], ["V", "2i", 0.2949, 0.304, 0.5424], ["V", "2i", 0.4166, 0.7805, 0.1061], ["V", "2i", 0.3956, 0.2825, 0.1182], ["O", "2i", 0.0328, 0.8137, 0.4582], ["O", "2i", 0.0562, 0.6337, 0.1304], ["O", "2i", 0.0511, 0.1126, 0.7263], ["O", "2i", 0.1104, 0.7642, 0.6373], ["O", "2i", 0.1196, 0.2904, 0.0395], ["O", "2i", 0.1271, 0.6112, 0.3088], ["O", "2i", 0.1865, 0.2577, 0.2219], ["O", "2i", 0.2266, 0.0462, 0.8935], ["O", "2i", 0.3027, 0.5455, 0.482], ["O", "2i", 0.2906, 0.6992, 0.8032], ["O", "2i", 0.3071, 0.0128, 0.083], ["O", "2i", 0.3517, 0.1822, 0.4054], ["O", "2i", 0.3705, 0.672, 0.9923], ["O", "2i", 0.3792, 0.4439, 0.6608], ["O", "2i", 0.4655, 0.1065, 0.5718], ["O", "2i", 0.467, 0.4265, 0.8466], ["O", "2i", 0.4686, 0.9298, 0.2434]], "relaxed_in": "r²SCAN+U (U = 1 eV on V)", "starting_structure": "a calculated one from the Materials Project"}, "values": {"sites": {"V1": {"Vzz_1e21_V_per_m2": -4.24, "asymmetry": 0.74, "Vzz_axis": "at 58° to its shortest bond (to O)", "isotope": "51V", "quadrupole_coupling_size_MHz": 5.33, "highest_NQR_line_MHz": 1.08}, "V2": {"Vzz_1e21_V_per_m2": 5.9, "asymmetry": 0.17, "Vzz_axis": "at 90° to its shortest bond (to O)", "isotope": "51V", "quadrupole_coupling_size_MHz": 7.41, "highest_NQR_line_MHz": 1.58}, "V3": {"Vzz_1e21_V_per_m2": 8.26, "asymmetry": 0.2, "Vzz_axis": "towards a neighbouring O", "isotope": "51V", "quadrupole_coupling_size_MHz": 10.4, "highest_NQR_line_MHz": 2.22}, "V4": {"Vzz_1e21_V_per_m2": 3.44, "asymmetry": 0.84, "Vzz_axis": "towards a neighbouring O", "isotope": "51V", "quadrupole_coupling_size_MHz": 4.33, "highest_NQR_line_MHz": 0.858}, "V5": {"Vzz_1e21_V_per_m2": 8.86, "asymmetry": 0.24, "Vzz_axis": "towards a neighbouring O", "isotope": "51V", "quadrupole_coupling_size_MHz": 11.1, "highest_NQR_line_MHz": 2.37}, "V6": {"Vzz_1e21_V_per_m2": -7.0, "asymmetry": 0.14, "Vzz_axis": "at 81° to its shortest bond (to O)", "isotope": "51V", "quadrupole_coupling_size_MHz": 8.8, "highest_NQR_line_MHz": 1.88}, "V7": {"Vzz_1e21_V_per_m2": 4.32, "asymmetry": 0.1, "Vzz_axis": "towards a neighbouring O", "isotope": "51V", "quadrupole_coupling_size_MHz": 5.43, "highest_NQR_line_MHz": 1.16}, "V8": {"Vzz_1e21_V_per_m2": 5.88, "asymmetry": 0.28, "Vzz_axis": "at 14° to its shortest bond (to O)", "isotope": "51V", "quadrupole_coupling_size_MHz": 7.39, "highest_NQR_line_MHz": 1.57}, "V9": {"Vzz_1e21_V_per_m2": 7.33, "asymmetry": 0.39, "Vzz_axis": "towards a neighbouring O", "isotope": "51V", "quadrupole_coupling_size_MHz": 9.21, "highest_NQR_line_MHz": 1.94}, "V10": {"Vzz_1e21_V_per_m2": 3.09, "asymmetry": 0.48, "Vzz_axis": "at 29° to its shortest bond (to O)", "isotope": "51V", "quadrupole_coupling_size_MHz": 3.88, "highest_NQR_line_MHz": 0.811}, "O1": {"Vzz_1e21_V_per_m2": -2.08, "asymmetry": 0.25, "isotope": "17O", "quadrupole_coupling_size_MHz": 1.29, "highest_NQR_line_MHz": 0.382}, "O2": {"Vzz_1e21_V_per_m2": -3.58, "asymmetry": 0.44, "isotope": "17O", "quadrupole_coupling_size_MHz": 2.22, "highest_NQR_line_MHz": 0.642}, "O3": {"Vzz_1e21_V_per_m2": -2.94, "asymmetry": 0.53, "isotope": "17O", "quadrupole_coupling_size_MHz": 1.82, "highest_NQR_line_MHz": 0.52}, "O4": {"Vzz_1e21_V_per_m2": -1.97, "asymmetry": 0.44, "isotope": "17O", "quadrupole_coupling_size_MHz": 1.22, "highest_NQR_line_MHz": 0.354}, "O5": {"Vzz_1e21_V_per_m2": -2.98, "asymmetry": 0.29, "isotope": "17O", "quadrupole_coupling_size_MHz": 1.85, "highest_NQR_line_MHz": 0.545}, "O6": {"Vzz_1e21_V_per_m2": -2.85, "asymmetry": 0.66, "isotope": "17O", "quadrupole_coupling_size_MHz": 1.76, "highest_NQR_line_MHz": 0.494}, "O7": {"Vzz_1e21_V_per_m2": 2.12, "asymmetry": 0.97, "isotope": "17O", "quadrupole_coupling_size_MHz": 1.31, "highest_NQR_line_MHz": 0.349}, "O8": {"Vzz_1e21_V_per_m2": -3.31, "asymmetry": 0.39, "isotope": "17O", "quadrupole_coupling_size_MHz": 2.05, "highest_NQR_line_MHz": 0.598}, "O9": {"Vzz_1e21_V_per_m2": 3.64, "asymmetry": 0.93, "isotope": "17O", "quadrupole_coupling_size_MHz": 2.26, "highest_NQR_line_MHz": 0.604}, "O10": {"Vzz_1e21_V_per_m2": -2.99, "asymmetry": 0.68, "isotope": "17O", "quadrupole_coupling_size_MHz": 1.85, "highest_NQR_line_MHz": 0.516}, "O11": {"Vzz_1e21_V_per_m2": -2.76, "asymmetry": 0.9, "isotope": "17O", "quadrupole_coupling_size_MHz": 1.71, "highest_NQR_line_MHz": 0.459}, "O12": {"Vzz_1e21_V_per_m2": -3.38, "asymmetry": 0.42, "isotope": "17O", "quadrupole_coupling_size_MHz": 2.09, "highest_NQR_line_MHz": 0.608}, "O13": {"Vzz_1e21_V_per_m2": 2.69, "asymmetry": 0.91, "isotope": "17O", "quadrupole_coupling_size_MHz": 1.66, "highest_NQR_line_MHz": 0.446}, "O14": {"Vzz_1e21_V_per_m2": -4.15, "asymmetry": 0.56, "isotope": "17O", "quadrupole_coupling_size_MHz": 2.57, "highest_NQR_line_MHz": 0.73}, "O15": {"Vzz_1e21_V_per_m2": -3.17, "asymmetry": 0.99, "isotope": "17O", "quadrupole_coupling_size_MHz": 1.96, "highest_NQR_line_MHz": 0.519}, "O16": {"Vzz_1e21_V_per_m2": 2.76, "asymmetry": 1.0, "isotope": "17O", "quadrupole_coupling_size_MHz": 1.71, "highest_NQR_line_MHz": 0.453}, "O17": {"Vzz_1e21_V_per_m2": -2.49, "asymmetry": 0.68, "isotope": "17O", "quadrupole_coupling_size_MHz": 1.54, "highest_NQR_line_MHz": 0.43}}}, "ground_state": {"method": "r²SCAN+U", "program": "dft", "energy_above_hull_meV_per_atom": 3, "magnetic_order": "ferromagnetic"}, "notes_on_the_results": {"notes": ["By Löwdin's projections, V3's d orbitals hold 3.15 electrons, and dxy + dx²−y² − (dxz + dyz)/2 − dz² is +0.54, with z along the axis of Vzz; V5's d orbitals hold 3.19 electrons, and dxy + dx²−y² − (dxz + dyz)/2 − dz² is +0.50, with z along the axis of Vzz; V9's d orbitals hold 3.16 electrons, and dxy + dx²−y² − (dxz + dyz)/2 − dz² is +0.46, with z along the axis of Vzz. These counts move charge from anions to cations, so they compare only between sites with like neighbours, and to about 0.03 electron. A positive imbalance makes Vzz more positive, but uneven p orbitals, which aren't counted, often outweigh it.", "Where the asymmetry is near 1, Vzz's sign and axis say little.", "The remaining notes are on the crystal's structure and ground state.", "The electrons with a U may settle in several states, and this is the lowest that a search found in this cell."]}, "run_times": {"this_property": ["r²SCAN+U single point with electric field gradients (52 atoms, 210 k-points, spin-polarised): 3.7 min on 32 vCPUs (AMD EPYC).", "r²SCAN+U single point with electric field gradients (52 atoms, 128 k-points, spin-polarised): 5.2 min on 16 vCPUs (AMD EPYC).", "r²SCAN+U single point (52 atoms, 192 k-points, spin-polarised): 4.7 min on 32 vCPUs (AMD EPYC).", "Together these used 5.9 vCPU-hours."]}}